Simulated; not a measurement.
{"formula": "NaPbTaO5", "space_group": "C2/c", "property": "relaxed structure and formation energy", "method": {"name": "r²SCAN", "program": "dft", "known_error": "On oxides and halides in our tests, it missed measured formation enthalpies by 0.07 eV per atom and volumes by 1% on average. Its competing phases and elements may have used any of our builds. Put on one zero, their energies agreed within 0.13 meV per atom in nine of ten, but about one magnetic run in fifty ended in another state."}, "notes": ["The values with spin–orbit coupling rest on a further run, with no atom moved. All the others leave it out. In our tests on four compounds of Pb, formation energies lay 0.12 eV per atom below measured enthalpies on average without the coupling, and 0.03 below with it.", "The hull is built from a list of measured and predicted phases of these elements, in the same method. Most of those were relaxed by a learned potential and then loosely by DFT, which in a few left the potential's cell as it was.", "In our tests the cohesive energies of 22 transition metals missed by 0.4 eV per atom on average, and a compound carries its elements' errors in proportion.", "Without spin–orbit coupling, which lowers free atoms of Tl, Pb, Bi and Po, the cohesive energy is too high.", "A label such as O1 counts that element's sites, in the structure's order.", "The formation energy is relative to bcc Na, fcc Pb, bcc Ta and O₂ molecules.", "Our list of phases has no other structure of this formula, so none was compared.", "The gap in r²SCAN is typically 20 to 30% too narrow, by our tests."], "values": {"formation_energy_eV_per_atom": -2.024, "energy_above_hull_meV_per_atom": 149, "cohesive_energy_eV_per_atom": 5.28, "band_gap_eV": 1.62, "gap_is_direct": true, "least_direct_gap_eV": 1.62, "density_g_per_cm3": 6.96, "volume_Å3_per_atom": 14.64, "magnetic_order": "none", "formation_energy_with_spin_orbit_eV_per_atom": -1.997, "band_gap_with_spin_orbit_eV": 1.65, "least_direct_gap_with_spin_orbit_eV": 1.65, "dimensions_of_bonding": 3, "is_polar": false, "nearest_neighbours_Å": {"Ta–O": 1.97, "Pb–O": 2.05, "Na–O": 2.36}, "neighbours": {"Na": "7 O (5 at 2.36 to 2.73 and 2 at 3.08 Å) [2 more O at 3.37 Å]", "Pb": "4 O at 2.05 Å [PbO₄ tetrahedron, angles 106 to 114°]", "Ta": "6 O (2 at 1.97, 2 at 1.98 and 2 at 2.01 Å) [TaO₆ octahedron, angles 86 to 94°]", "O1": "2 Ta at 1.97 Å (149° apart) and 1 Na at 2.44 Å", "O2": "1 Ta at 2.01 Å, 1 Pb at 2.05 Å (Ta–O–Pb 119°) and 2 Na at 2.36 and 2.73 Å", "O3": "1 Ta at 1.98 Å, 1 Pb at 2.05 Å (Ta–O–Pb 137°) and 1 Na at 3.08 Å"}, "shortest_distances_of_other_pairs_Å": {"Pb–Ta": 3.51, "Na–Ta": 3.53, "Na–Pb": 3.6, "Ta–Ta": 3.8}, "lowest_mixture_of_other_formulas": [{"formula": "NaTaO3", "space_group": "Pnma", "share_of_atoms": 0.625, "formation_energy_eV_per_atom": -2.898, "structure_is_from": "the Materials Project"}, {"formula": "PbO2", "space_group": "P4_2/mnm", "share_of_atoms": 0.375, "formation_energy_eV_per_atom": -0.964, "structure_is_from": "the Materials Project"}], "energy_above_that_mixture_meV_per_atom": 149}, "structure": {"cell": {"a": 6.873, "b": 9.724, "c": 7.591, "beta": 112.55}, "sites": [["Na", "4e", 0, 0.3062, 0.25], ["Pb", "4e", 0, 0.6969, 0.25], ["Ta", "4a", 0, 0, 0], ["O", "4e", 0, 0.055, 0.25], ["O", "8f", 0.1287, 0.1834, 0.5996], ["O", "8f", 0.2144, 0.427, 0.9482]], "relaxed_in": "r²SCAN", "before_relaxation": {"source": "a guess, made by putting other elements into a known structure and scaling its cell", "space_group": "C2/c", "cell": {"a": 7.192, "b": 9.374, "c": 7.784, "beta": 114.86}, "sites": [["Na", "4e", 0, 0.3259, 0.25], ["Pb", "4e", 0, 0.6824, 0.25], ["Ta", "4a", 0, 0, 0], ["O", "4e", 0, 0.0663, 0.25], ["O", "8f", 0.0977, 0.2053, 0.6124], ["O", "8f", 0.1957, 0.4383, 0.9112]]}}, "notes_on_the_results": {"notes": ["DFT reaches this structure both by itself and after a learned potential has taken the relaxation's first steps. No distortion of lower symmetry was looked for, except any that an order of spins or orbitals brings, so the crystal may be unstable against one.", "Through its 7 O, Na shares edges with 2 Na, 1 Pb and 4 Ta, and corners with 4 Pb. Through its 4 O, Pb shares an edge with 1 Na, and corners with 4 Na and 4 Ta. Through its 6 O, Ta shares edges with 4 Na, and corners with 4 Pb and 2 Ta (Ta–O–Ta 149°).", "No moments survive from a start with parallel spins.", "The band gap is direct, at Γ. The valence bands are as high at a point near k = (0.26, 0, −0.22), to within 0.01 eV. Here k is in the reciprocal axes of the conventional cell."]}, "run_times": {"relaxation_and_ground_state": ["The learned potential PET-MAD, first guess at the structure, which DFT may not use (16 atoms): 17 s on 4 vCPUs (Intel Xeon).", "r²SCAN single point, 3 runs (16 atoms): from 10 s (30 k-points) to 18 s (45 k-points, spin-polarised) on 4 vCPUs (Intel Xeon), summing to 45 s.", "r²SCAN single point (16 atoms, 160 k-points): 4 s on 16 vCPUs (AMD EPYC).", "r²SCAN relaxation (16 atoms, 45 k-points, 6 steps): 8 s on 16 vCPUs (Intel Xeon).", "r²SCAN relaxation (16 atoms, 30 k-points, 8 steps): 25 s on 4 vCPUs (Intel Xeon).", "r²SCAN single point with band energies (16 atoms, 45 k-points, bands at 108 k-points): 4 s on 16 vCPUs (AMD EPYC).", "r²SCAN single point with band energies (16 atoms, 45 k-points, bands at 6 k-points): 12 s on 4 vCPUs (Intel Xeon).", "r²SCAN+SOC single point with band energies (16 atoms, 30 k-points, bands at 12 k-points): 11 s on 16 vCPUs (Intel Xeon).", "Together these used 14 vCPU-minutes."]}}